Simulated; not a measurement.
{"formula": "Ni2Fe3V(PO4)6", "space_group": "R3", "property": "effective masses", "method": {"name": "r²SCAN+U without spin–orbit coupling or phonons, as the bare bands' conductivity masses, averaged over each edge's carriers at 300 K", "program": "The DFT code and BoltzTraP2 26.3.1"}, "notes": ["A carrier's mass is the harmonic mean over directions.", "The distance to the next band is the least at one k-point, among the states within 0.1 eV of the edge.", "A density-of-states mass is that of one band with both spins which would hold as many carriers.", "The moments are held in their order, which a real crystal may have lost at 300 K. Another order, even of nearly the same energy, can halve or double a heavy mass.", "Values are capped at 50 mₑ. A heavier mass is only rough, and the interpolation's noise can make it far too light.", "These masses can depend strongly on the U, and with the same U two codes differed by a quarter in one of our tests. Real carriers in such a crystal may hop as small polarons, which are left out.", "Coordinates of k are in the reciprocal axes of the conventional cell.", "The remaining notes are on the crystal's structure and ground state.", "In our tests on oxides, the gap in r²SCAN with a U missed measured ones by 0.5 eV on average, and was about as often too wide as too narrow.", "r²SCAN+U can choose the wrong magnetic order, or give one to a crystal that really has none."], "caution": "Some of these results are doubtful; see the notes after them.", "structure": {"cell": {"a": 8.529, "c": 20.295}, "sites": [["Ni", "3a", 0, 0, 0.0007], ["Ni", "3a", 0, 0, 0.499], ["Fe", "3a", 0, 0, 0.1414], ["Fe", "3a", 0, 0, 0.6432], ["Fe", "3a", 0, 0, 0.8555], ["V", "3a", 0, 0, 0.3535], ["P", "9b", 0.039, 0.369, 0.4151], ["P", "9b", 0.0379, 0.6684, 0.9143], ["O", "9b", 0.0116, 0.8253, 0.3089], ["O", "9b", 0.0092, 0.1715, 0.4206], ["O", "9b", 0.0226, 0.8361, 0.9287], ["O", "9b", 0.1375, 0.4622, 0.4779], ["O", "9b", 0.1459, 0.4607, 0.3539], ["O", "9b", 0.1469, 0.6845, 0.8542], ["O", "9b", 0.1648, 0.483, 0.74], ["O", "9b", 0.1674, 0.6855, 0.24]], "relaxed_in": "r²SCAN+U (U = 2.4 eV on Ni, 2.5 eV on Fe and 1 eV on V)", "starting_structure": "a calculated one from the Materials Project"}, "values": {"electron_mass_mₑ": "over 50", "electron_masses_by_direction_mₑ": {"in the ab plane": "over 50", "along c": "over 50"}, "electron_density_of_states_mass_mₑ": 19, "effective_density_of_conduction_states_at_300_K_per_cm3": 2.1e+21, "conduction_bottom_at": "zone-boundary point k = (0, 0, 1.5)", "distance_to_the_next_conduction_band_of_its_spin_eV": 0.14, "distance_to_the_conduction_bottom_of_the_other_spin_eV": 0.01, "hole_mass_mₑ": 3.3, "hole_masses_by_direction_mₑ": {"in the ab plane": 2.2, "along c": "over 50"}, "hole_density_of_states_mass_mₑ": 4.4, "effective_density_of_valence_states_at_300_K_per_cm3": 2.3e+20, "valence_top_at": "Γ", "distance_to_the_next_valence_band_of_its_spin_eV": 0.04, "distance_to_the_valence_top_of_the_other_spin_eV": 0.0}, "ground_state": {"method": "r²SCAN+U", "program": "dft", "energy_above_hull_meV_per_atom": 30, "magnetic_order": "ferrimagnetic", "kind_of_order_is_decided_in_this_method": false}, "notes_on_the_results": {"notes": ["Electrons, whose edge lies at the zone-boundary point k = (0, 0, 1.5): 470 mₑ in the ab plane and 450 along c, with a harmonic mean of 460. Their density-of-states mass, that of one band with both spins which would hold as many carriers as all their valleys do, is 19.4 mₑ. At the edge's own wavevector, the next band of its spin lies 0.18 eV higher. Among the states within 0.1 eV of the edge, that vertical distance falls to about 0.14 eV. The other spin's edge lies about 0.01 eV higher.", "Holes, whose edge lies at Γ: 2.24 mₑ in the ab plane and 110 along c, with a harmonic mean of 3.32. Their density-of-states mass, that of one band with both spins which would hold as many carriers as all their valleys do, is 4.43 mₑ. At the edge's own wavevector, the next band of its spin lies 0.12 eV lower. Among the states within 0.1 eV of the edge, that vertical distance falls to about 0.04 eV. The other spin's edge lies at about the same level.", "HSE06 puts the conduction bottom at Γ, so the electrons' masses may differ from these.", "The remaining notes are on the crystal's structure and ground state.", "The magnetic order is undecided, since the lowest states are too close to rank with confidence."], "on_the_method": {"known_error": "We have no test on magnets or on bands as narrow as its electrons' and holes', whose masses depend strongly on the functional and the U, and whose real carriers often hop as small polarons."}}, "run_times": {"this_property": ["r²SCAN+U single point with band energies, 5 runs (36 atoms, 98 k-points, spin-polarised): from 35 s (bands at 8 k-points) to 5.2 min (bands at 320 k-points) on 16 vCPUs (AMD EPYC), summing to 14 min.", "BoltzTraP2, band interpolation and Boltzmann transport (36 atoms, 20 bands, 180 irreducible k-points): 7 s on 4 vCPUs (AMD EPYC).", "Together these used 3.8 vCPU-hours."]}}